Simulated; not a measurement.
{"formula": "CsUSe2F", "space_group": "P2_1/m", "property": "electric field gradients and quadrupole couplings", "method": {"name": "r²SCAN+rVV10", "program": "dft", "known_error": "In our tests on 74 crystals, none a known magnet or with a U, 83 quadrupole couplings lay typically 10% from the measured ones, but small ones can be far off, and in four salts with nearly degenerate d orbitals Fe's Mössbauer splittings were mostly 1.6 to 3 times too large."}, "notes": ["The gradients are for atoms at rest. Vzz is the tensor's principal value of largest size. A coupling is the size of eQVzz/h, for the isotope's tabulated quadrupole moment Q (Stone, IAEA, INDC(NDS)-0833, 2021). A site's number counts its element's sites in the structure's order.", "Spin–orbit coupling is left out, which can move the gradients at and beside U. In our tests it moved some heavy elements' by next to nothing, and Bi's in Bi₂Se₃ by over half.", "The gradients are those of the magnetic state, whose order, uneven filling of the orbitals or slight distortion can give a site a gradient or an asymmetry that the structure's symmetry forbids. Where it makes a site's atoms differ, the largest is given. An NQR line leaves out the hyperfine field of that order, which would split it.", "The remaining notes are on the crystal's structure and ground state.", "A partly filled 5f shell has several states in r²SCAN, and a calculation can end in one that is up to 0.1 eV per atom above the lowest, with another gap and another ranking of the magnetic orders.", "The ground state's moments on uranium are the spins alone, without the orbital moments that spin–orbit coupling brings. The real moments on uranium, and their order, may be quite different, or they may vanish.", "r²SCAN puts the filled 5f levels of uranium too high and the empty ones too low, so the real gap may be much wider than r²SCAN's.", "With spin–orbit coupling a gap in r²SCAN+rVV10 is usually too narrow, so it needn't be nearer the real one than the gap without.", "r²SCAN+rVV10 can choose the wrong magnetic order, or give one to a crystal that really has none."], "caution": "Some of these results are doubtful; see the notes after them.", "structure": {"cell": {"a": 8.067, "b": 4.273, "c": 9.586, "beta": 105.67}, "sites": [["Cs", "2e", 0.2034, 0.25, 0.3195], ["U", "2e", 0.3188, 0.25, 0.834], ["Se", "2e", 0.6758, 0.25, 0.3553], ["Se", "2e", 0.6851, 0.25, 0.9602], ["F", "2e", 0.0481, 0.25, 0.7754]], "relaxed_in": "r²SCAN+rVV10", "starting_structure": "a calculated one from the Alexandria database"}, "values": {"sites": {"Cs": {"Vzz_1e21_V_per_m2": -2.52, "asymmetry": 0.12, "Vzz_axis": "at 48° to its shortest bond (to F)", "isotope": "133Cs", "quadrupole_coupling_size_MHz": 0.209, "highest_NQR_line_MHz": 0.045}, "U": {"Vzz_1e21_V_per_m2": null}, "Se1": {"Vzz_1e21_V_per_m2": -1.16, "asymmetry": 0.28}, "Se2": {"Vzz_1e21_V_per_m2": -1.72, "asymmetry": 0.82}, "F": {"Vzz_1e21_V_per_m2": 2.06, "asymmetry": 0.1}}}, "ground_state": {"method": "r²SCAN+rVV10", "program": "dft", "energy_above_hull_meV_per_atom": 0, "magnetic_order": "antiferromagnetic"}, "notes_on_the_results": {"notes": ["In 10²¹ V/m², Vzz comes out as −12.2 (asymmetry 0.36) at U. That isn't given as a value, since the f shell may be partly filled, and this calculation can't be relied on for which of its orbitals are filled.", "Where the asymmetry is near 1, Vzz's sign and axis say little."]}, "run_times": {"this_property": ["r²SCAN+rVV10 single point with electric field gradients (10 atoms, 300 k-points, spin-polarised): 3.9 min on 16 vCPUs (AMD EPYC)."]}}